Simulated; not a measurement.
{"formula": "YPt2Sn", "space_group": "P2_1/m", "property": "Mössbauer parameters", "of": {"nucleus": "119Sn"}, "method": {"name": "r²SCAN", "program": "dft", "known_error": "In our tests its isomer shifts missed 27 measured ones by 0.12 mm/s on average, and its splittings were typically a quarter off, and too large for tin(II)."}, "notes": ["The parameters are for atoms at rest. Velocities are for the γ ray of 23.87 keV. The splitting has the sign of eQVzz, for the excited level's tabulated quadrupole moment Q of −132 mb (Stone, IAEA, INDC(NDS)-0833, 2021).", "The isomer shift is against CaSnO₃ or SnO₂, from the density at the nucleus by a straight line that is fitted to the measured shifts of 27 sites. How well it ranks similar crystals hasn't been tested.", "Spin–orbit coupling is left out, which can move the gradients at and beside Pt and Sn. In our tests it moved some heavy elements' by next to nothing, and Bi's in Bi₂Se₃ by over half."], "caution": "The crystal's structure or ground state is in some doubt; see the notes after the results.", "structure": {"cell": {"a": 5.745, "b": 4.33, "c": 7.056, "beta": 112.62}, "sites": [["Y", "2e", 0.2283, 0.25, 0.4299], ["Pt", "2e", 0.6603, 0.25, 0.2532], ["Pt", "2e", 0.6753, 0.25, 0.8246], ["Sn", "2e", 0.1794, 0.25, 0.9026]], "relaxed_in": "r²SCAN", "starting_structure": "a calculated one from the Alexandria database"}, "values": {"sites": {"Sn": {"isomer_shift_mm_per_s": 1.71, "quadrupole_splitting_mm_per_s": 0.48, "Vzz_1e21_V_per_m2": -5.26, "asymmetry": 0.76, "Vzz_axis": "along b"}}}, "ground_state": {"method": "r²SCAN", "program": "dft", "energy_above_hull_meV_per_atom": 31, "magnetic_order": "none"}, "notes_on_the_results": {"notes": ["By Löwdin's projections, Sn's valence shell holds 1.46 s and 2.79 p electrons, of which the p orbital along the axis of Vzz holds 0.95 electrons, and the two across it 0.92 each on average. These counts move charge from anions to cations, so they compare only between sites with like neighbours, and to about 0.03 electron. In our tests an imbalance of under 0.2 electron followed the gradient poorly. In a few test crystals an s electron was worth about +3.6 mm/s of shift, and a p electron −0.4.", "The remaining notes are on the crystal's structure and ground state.", "The crystal lies 31 meV per atom above another structure of this formula, one from the Materials Project in space group P6_3/mmc."]}, "run_times": {"this_property": ["r²SCAN single point with electric field gradients, 2 runs (8 atoms): 16 s (1,188 k-points) and 25 s (2,496 k-points) on 16 vCPUs (AMD EPYC).", "r²SCAN single point (8 atoms, 560 k-points): 14 s on 16 vCPUs (AMD EPYC).", "Together these used 15 vCPU-minutes."]}}